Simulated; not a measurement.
{"formula": "FrGaO2", "space_group": "Ima2", "property": "refractive index and optical absorption", "method": {"name": "r²SCAN by independent particles, moved to HSE06's gap, without excitons, local fields, phonons or spin–orbit coupling", "program": "dft", "known_error": "In our tests on 54 crystals with direct gaps over 1.2 eV, it missed the refractive index measured below the gap by 3% on average, while Abbe numbers were about a quarter too high, and absorption near the edge was often only half the measured."}, "notes": ["The remaining notes are on the crystal's structure and ground state.", "Nearly all the compounds of Fr from which the hull is built are copies of like elements' compounds, so a missing competing phase is likelier than usual.", "The gap in r²SCAN is typically 20 to 30% too narrow, by our tests."], "values": {"refractive_index_at_long_wavelengths": 1.83, "electronic_permittivity": 3.36, "refractive_index_at_589_nm": 1.86, "refractive_index_at_589_nm_by_polarisation": {"along a": 1.86, "along b": 1.87, "along c": 1.87}, "birefringence_at_long_wavelengths": 0.007, "birefringence_at_589_nm": 0.007, "abbe_number": 40, "onset_of_direct_absorption_at_1_per_μm_eV": 4.7, "onset_above_band_gap_eV": 0.18, "onset_of_direct_absorption_at_10_per_μm_eV": 5.47, "direct_absorption_at_589_nm_per_μm": 0, "efficiency_of_an_ideal_solar_cell_0.5_μm_thick_by_direct_absorption_percent": 0.0}, "structure": {"cell": {"a": 5.963, "b": 8.435, "c": 5.906}, "sites": [["Fr", "4b", 0.25, 0.1257, 0], ["Ga", "4b", 0.25, 0.6258, 0.0013], ["O", "4a", 0, 0, 0.5411], ["O", "4b", 0.25, 0.7136, 0.7146]], "relaxed_in": "r²SCAN", "starting_structure": "a guess, made by putting other elements into another crystal's structure, with its cell estimated from like compounds, by learned potentials and a fit to DFT's volumes"}, "ground_state": {"method": "r²SCAN", "program": "dft", "energy_above_hull_meV_per_atom": 0, "magnetic_order": "none"}, "notes_on_the_results": {"notes": ["Every transition is moved up by 0.97 eV, which makes the least direct gap 4.51 eV, as in HSE06. That is also its band gap.", "The transition across r²SCAN's least direct gap, at Γ, is weak: its Kane energy 2|p|²/m is 0.40 eV, as a mean over polarisations (1.2 along a, 0.00 along b and 0.00 along c). That is summed over the 2 transitions within about 0.03 eV of the lowest. The first transition at that point whose mean Kane energy is 1 eV or more lies 0.18 eV higher.", "The polarisations' onsets lie close together: their spread, from where one reaches 1 per μm to where all do, is 0.04 eV.", "Up to 12 eV, the mean ε₂, smoothed by 0.1 eV, has peaks of 3.0 at 7.0 eV, 2.8 at 8.4 eV, 2.7 at 9.4 eV and 3.2 at 10.9 eV.", "The onsets share the error of HSE06's gap. In our tests on crystals other than halides to which it gave 4 to 6 eV, HSE06 missed 14 measured band gaps by 0.4 eV on average, nearly always too narrow, and 28 edges of absorption by as much, either way.", "The remaining notes are on the crystal's structure and ground state.", "The crystal's relaxation began in space group Pna2_1 with 16 atoms in the primitive cell, and ended within 0.03 Å of the higher symmetry of space group Ima2."]}, "run_times": {"this_property": ["HSE06 single point with band energies (8 atoms, 48 k-points, bands at 5 k-points): 17 s on 16 vCPUs (Intel Xeon).", "r²SCAN single point with independent-particle optics, 2 runs (8 atoms, 5×5×5 k-mesh): 25 s (1 k-point for the optics, 17 empty bands) and 3.4 min (30 empty bands, k·p interpolation between the k-points) on 4 vCPUs (Intel Xeon).", "Together these used 20 vCPU-minutes."]}}